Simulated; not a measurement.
{"formula": "MgTe2O5", "space_group": "Pbcn", "property": "the electronic and static permittivities, Born charges and optical vibrations at Γ", "method": {"name": "the dielectric response, starting from the crystal as relaxed in BLYP", "program": "our DFT code", "run_in": "BLYP", "as_run": ["Our DFT code calculated the response to a field and the vibrations at Γ by perturbation theory in BLYP, for the relaxed crystal."], "by_quantity": ["birefringence: BLYP, of the electrons alone, at long wavelengths; in size", "refractive index: BLYP, of the electrons alone, at long wavelengths"], "in_general": "Perturbation theory gives the electronic permittivity and, except in most magnets, the Born charges. Where it can't take the ground state's functional, another stands in. Harmonic vibrations give the ions' part. Against measurements, r²SCAN's electronic permittivity was typically 5% off (HSE06's 2%), at worst 31% high or 66% low, and the top frequency 3%. Across 120 crystals, r²SCAN's static permittivity was typically 4% off below 20, and 21% above. Our DFT code gives the electrons' response and force constants. A repeat uses VASP. Our own scripts take slopes where runs give only forces or Berry phases, impose symmetry and sum rules, find the modes, and apply Gonze and Lee's formulas."}, "notes": ["Our DFT code calculated the response to a field and the vibrations at Γ by perturbation theory in BLYP, for the relaxed crystal."], "values": {"electronic_permittivity": 4.27, "static_permittivity": 15.9, "refractive_index": 2.067, "birefringence": 0.12, "lowest_optical_vibration_at_Γ_in_cm⁻¹": 49, "highest_vibration_at_Γ_without_the_longitudinal_shift_in_cm⁻¹": 746, "highest_vibration_at_Γ_with_the_longitudinal_shift_in_cm⁻¹": 746}, "structure": {"cell": {"a": 7.534, "b": 10.955, "c": 6.15}, "sites": [["Mg", "4c", 0, 0.0594, 0.25], ["Te", "8d", 0.1404, 0.3473, 0.0149], ["O", "4c", 0, 0.4383, 0.25], ["O", "8d", 0.1446, 0.0653, 0.5517], ["O", "8d", 0.1892, 0.2056, 0.1836]], "relaxed_in": "BLYP", "starting_structure": "a measured one from the Crystallography Open Database"}, "notes_on_the_results": {"notes": ["Electronic permittivity ε∞, with the ions held: 4.13 along a, 4.09 along b and 4.59 along c, with a mean of 4.27. Well below the gap and above the vibrations, the mean gives a refractive index of 2.067, and the birefringence is 0.120.", "Born charges in e, as means over directions: Mg +2.45 (principal values +2.02, +2.60 and +2.72), Te +3.80 (principal values +2.29, +3.46 and +5.65), O1 −2.51 (principal values −4.44, −2.04 and −1.04), O2 −1.74 (principal values −2.73, −1.55 and −0.94), O3 −2.03 (principal values −3.72, −1.29 and −1.08).", "Static permittivity, with the ions free and the cell held: 24.5 along a, 9.04 along b and 14.3 along c, with a mean of 15.9. Of the 11.7 that the ions add to the mean, 2.87 comes from the vibration at 57 cm⁻¹ (kinetic energy 87% Te and 12% O), 1.68 from that at 88 cm⁻¹ (69% Te and 21% O) and 1.14 from that at 147 cm⁻¹ (71% O and 28% Te). The polar vibrations' mean frequency, weighted by what each adds and taken over inverse squares, is 97 cm⁻¹.", "Optical vibrations at Γ, without the longitudinal shift, run from 49 to 746 cm⁻¹, and number 93. The lowest one's kinetic energy is 82% Te and 17% O, and the highest one's 92% O. With the field that a long polar wave brings, the polar vibrations reach 733 cm⁻¹ at most, so the highest frequency is still the 746 of one that isn't polar."]}, "run_times": {"this_calculation": ["Our DFT code, BLYP DFPT Γ-point phonons, permittivity and Born charges with their ground state (32 atoms, 36 k-points, further k-points of its own for the field's response): 2.1 min on 16 vCPUs (Intel Xeon)."]}}